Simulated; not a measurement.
{"formula": "Na3NpCl6", "space_group": "R-3", "property": "magnetic ground state among collinear orders", "method": {"name": "r²SCAN+U (U = 1 eV on Np)", "program": "dft", "known_error": "Our tests don't give its error for the magnetic order of a compound of Np or Pu, and it can choose the wrong order, or give one to a crystal that really has none."}, "notes": ["The moments are spins alone, and a site's is that within a sphere whose radius is about 0.4 of its atom's shortest bond.", "The values with spin–orbit coupling rest on a further run, with no atom moved and the spins started along c. All the others leave it out. A small change in an actinide's spin doesn't show that the coupling matters little.", "The moments on neptunium are the spins alone, without the orbital moment, which opposes the spin and is usually as large or larger. The real moments on neptunium, and their order, may be quite different, or they may vanish."], "caution": "Some of these results are doubtful; see the notes after them.", "structure": {"cell": {"a": 6.989, "c": 19.768}, "sites": [["Na", "3a", 0, 0, 0], ["Na", "6c", 0, 0, 0.3096], ["Np", "3b", 0, 0, 0.5], ["Cl", "18f", 0.0176, 0.3131, 0.5889]], "relaxed_in": "r²SCAN+U (U = 1 eV on Np)", "starting_structure": "a calculated one from the Alexandria database"}, "values": {"magnetic_order": "ferromagnetic", "kind_of_order_is_decided_in_this_method": false, "net_moment_μB_per_formula_unit": 4.0, "magnetisation_T": 0.17, "site_moments_μB": {"Np": 3.71}, "with_spin_orbit": {"sizes_of_spin_moments_μB": {"Np": 3.59}, "net_spin_moment_μB_per_formula_unit": 3.88}, "without_it_on_the_same_k_points": {"sizes_of_spin_moments_μB": {"Np": 3.71}, "net_spin_moment_μB_per_formula_unit": 4.0}, "list_of_orders": [{"order": "parallel spins", "energy_meV_per_magnetic_atom": 0}, {"order": "spins opposed in 2/3 of the Np–Np pairs at 6.99 Å and 1/3 at 7.73 Å", "energy_meV_per_magnetic_atom": 0.1}, {"order": "spins opposed in 2/3 of the Np–Np pairs at 6.99 Å and 2/3 at 7.73 Å", "energy_meV_per_magnetic_atom": 0.1}, {"order": "spins opposed in none of the Np–Np pairs at 6.99 Å and all at 7.73 Å", "energy_meV_per_magnetic_atom": 0.1}]}, "ground_state": {"method": "r²SCAN+U", "program": "dft", "energy_above_hull_meV_per_atom": 39}, "notes_on_the_results": {"notes": ["By their coarse meshes of k-points, the list's energies can be several meV off.", "The lowest orders that were compared lie within 1 meV per magnetic atom of each other, so in this method the crystal would order only below about 10 K, if at all, unless other pairs of spins couple more strongly.", "The magnetic order is undecided, since the lowest states are too close to rank with confidence. One of them has opposed spins and no net moment, and the values are for another.", "This is the lowest state found from four collinear starts. The list's distances and energies, per Np, are from rougher runs with fewer k-points, on the structure relaxed from parallel spins. With the full k-points, and relaxed only where that promised a gain, the best other state lies 0.1 meV per Np higher. In the rougher runs, an opposed order at +0.1 meV per Np has a gap in r²SCAN+U that is 0.06 eV wider than parallel spins'.", "The electrons with a U may settle in several states, and this is the lowest that a search found in this cell."]}}